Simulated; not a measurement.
{"formula": "ScMg6Zn6", "space_group": "Immm", "property": "orbital make-up of the electronic states", "method": {"name": "r²SCAN, with Löwdin's projections of the states", "program": "our DFT code", "known_error": "In our tests on 61 crystals, our DFT code and VASP agreed within 0.05 eV on a centre and 1 point on a share nine times in ten, but another choice of orbitals often changes a share by 10 to 60% of itself, and typically moves a centre by 0.1 eV, or by 0.3 for an early metal's d and 0.7 for a metal's p."}, "notes": ["Our DFT code projects the states on free atoms' orbitals, made orthogonal by Löwdin's method, and our own script averages over energy, so counts and shares are approximate.", "A shell's centre is the mean energy of the middle 80% of its filled states, over all its element's atoms, and its marks are the means around their 10% and 90% points. Its count includes its share of the bonds, so a formally empty shell has one too.", "In our tests against measurement (in arXiv:1505.05245 and arXiv:2007.11150), r²SCAN put the d states of Zn and Cd 1.6 to 3.2 eV too high.", "Energies are from the Fermi level, and states are counted down to −17 eV. A shell may have gaps between its marks, so its centre is a mean and needn't be a level. Weight in a distant band can pull a mark far out, and the centre too.", "Densities of states are of both spins, and are converged to about 5%, except beside narrow peaks and in dips. Those at the Fermi level are averaged over about 0.1 eV, so beside a steep edge they take in its tail.", "The d shell of Sc is wide enough to take in part of the neighbours' states, so its weight in the filled states and at the Fermi level can be too high."], "caution": "Some of these results are doubtful; see the notes after them.", "structure": {"cell": {"a": 5.259, "b": 9.267, "c": 9.496}, "sites": [["Sc", "2a", 0, 0, 0], ["Mg", "4g", 0, 0.3446, 0], ["Mg", "4h", 0, 0.312, 0.5], ["Mg", "4i", 0, 0, 0.3442], ["Zn", "4j", 0.5, 0, 0.2241], ["Zn", "8k", 0.25, 0.25, 0.25]], "relaxed_in": "r²SCAN", "starting_structure": "a calculated one from the Alexandria database"}, "values": {"filled_shells": {"Sc 3d": {"electrons_per_atom": 2.3, "centre_eV": -1.21, "lower_mark_eV": -3.9, "upper_mark_eV": -0.2}, "Zn 3d": {"electrons_per_atom": 10.0, "centre_eV": -7.78, "lower_mark_eV": -8.2, "upper_mark_eV": -7.4}}, "states_at_the_fermi_level_per_eV_per_atom": 0.26, "mean_states_per_eV_per_atom_in_ranges_from_the_fermi_level": {"−1.5 to 0 eV": 0.36, "−0.3 to 0 eV": 0.26, "0 to 0.3 eV": 0.31, "0 to 1.5 eV": 0.44}, "shares_at_the_fermi_level_percent": {"Sc 3d": 27, "Zn 3d": 1, "the rest": 72}, "states_at_the_fermi_level_per_eV_per_atom_of_its_element": {"Sc 3d": 0.92, "Zn 3d": 0.005}}, "ground_state": {"method": "r²SCAN", "program": "our DFT code", "energy_above_hull_meV_per_atom": 43, "magnetic_order": "none"}, "notes_on_the_results": {"notes": ["Within 1.5 eV of the Fermi level the density of states, per eV and atom and averaged over about 0.1 eV, is highest (0.77) at +1.20 eV. Within 1.5 eV of the Fermi level it is lowest (0.26) at −0.10 eV.", "The rest of the states lies in shells that aren't named, such as most elements' outer s, or in no orbital, as between the atoms. At the Fermi level it is so large that the named shells are a poor description. Most metals' empty p shells aren't projected on, so their neighbours' counts and shares take in part of that weight."]}, "run_times": {"this_property": ["Our DFT code, r²SCAN single point with density of states (13 atoms, 8×8×8 k-mesh, 14×14×14 k-mesh for the density of states): 29 s on 16 vCPUs (AMD EPYC)."]}}